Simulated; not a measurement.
{"step": "Ir(acac)3* → Ir(acac)2* + acac*", "covered_by": "CH3*, 10 in the cell, or 5.5 a nm²", "abbreviations": {"acac": "acetylacetonate, C5H7O2"}, "face": "Ir(211)", "about": "Part of a network of reactions for the thermal atomic layer deposition of Ir on itself. The slab was cut from the crystal at rev-vdW-DF2's lattice (a = 3.859 Å), and is 8.5 Å thick, with its lowest 50% of atoms held. It has (111) terraces three atoms wide, between (100) steps. In rev-vdW-DF2's tests of this slab with Cl, CO and an adatom, a finer k-mesh than the energies' moved an energy of adsorption by up to 0.008 eV (0.4%), a wider cell (where the site was the same) by 0.009 eV (0.5%), and more held layers by 0.02 eV (1.2%), where the percentages are of those energies' mean size.", "method": "Plane-wave PAW DFT in our DFT code. rev-vdW-DF2 made the structures and vibrations, from starts that learned potentials proposed, and r²SCAN+rVV10, optB88-vdW and RPBE are single points on those structures. optB88-vdW is close kin to rev-vdW-DF2, so their agreement shows little. RPBE has no dispersion, so it binds large fragments too weakly, to the slab and to each other. A star marks what is adsorbed. Energies are electronic, with no zero-point energy unless they say so. PET-MAD ran with D3 dispersion. The slab is Ir120, with its lowest 60 atoms held, in a cell of 1.82 nm² by 30 Å, with a dipole correction. Its k-mesh is 2×2 shifted for structures and 2×2 shifted for energies, which are extrapolated from a Gaussian smearing of 0.2 eV. Each energy had a search for lower electronic states. rev-vdW-DF2's also tested for a magnet, and the other methods have spin only where it found one. In a bond or a structure the slab's atoms are marked (s) and the layer's (l), and z is from the slab's highest atom under the layer alone. Atoms count as bonded within 1.22 times the sum of their covalent radii plus 0.1 Å, and hollows of different stacking aren't told apart. Wavenumbers are with the slab held still, so by the reduced mass the stretch of a bond to one of its atoms is too low, by up to about half where that atom is much the lighter. The layer is held still too, so the stretch of a heavy atom's bond to one of its light atoms can be several times too low. The layer's copies are spectators, and whatever the equation names is added to them. Every structure has that same count, which stay whole on the slab but are arranged anew, and its energy is taken against the layer alone, as its own search arranged it, which needn't be the lowest way. What is added can squeeze the spectators into the rest of a small cell, which can cost more than on a wide face at this coverage. Only a metal atom that is added, bare or in a complex, may bond to spectators, and not if one of its ligands is their like. Any other bond to one counts as another species, and so as another step. Whether such a layer would form, or last at a process's temperature, isn't tested here. Each reactant and product is at its lowest found, in a cell of its own with the whole layer. But Ir(acac)3* was sought by landing the free molecule, so a lower form may lie behind a barrier. A path may pass through such a form, and the values still count from the given one.", "the_layer_alone_in_rev-vdW-DF2": {"copies_by_their_bonds": {"C to 1 Ir": 8, "C to 2 Ir; H to 1 Ir": 2}}, "search": "The learned potential PET-MAD began 32 scans, tried tops in 176 further arrangements of the spectators, and refined the lowest. DFT tried 2 of its lowest paths, and a lower one may exist. Moves between sites, of the spectators too, are taken to be faster than the step.", "known_errors": ["Against 15 barriers of small molecules on Ru, Rh, Ir and NiAl, derived from measurements (three are those of functionals that match molecular beams, one of them RPBE), the mean absolute error was 0.41 eV (46% of the mean size) in rev-vdW-DF2, 0.50 (55%) in r²SCAN+rVV10, 0.35 (39%) in optB88-vdW and 0.16 (18%) in RPBE. On average rev-vdW-DF2 put the 7 from the gas 0.56 eV (77%) too low, the 5 splittings on the surface 0.29 eV (31%) too low and the 3 recombinations 0.28 eV (22%) too high. In rev-vdW-DF2, 29 differences between them of over 0.2 eV (0.87 on average) were 58% off, and 86% had the right sign. So rev-vdW-DF2 missed our pass mark (0.2 eV and 25%, with differences under 50% off and 85% right in sign). RPBE met it. Trends between faces are barely tested. No measured case had a halogen, a precursor or a large ligand, or was on Mo or a silicide.", "In all 26 whole reactions that were checked against tabulated enthalpies (of metal halides, carbonyls and RuO₄), all four methods put the way from the gaseous precursor to the film too far uphill, by a mean 1.6 to 1.9 eV a molecule (47% to 57% of the mean size). Their spread doesn't show this error, and how it's shared among the steps is unknown.", "That check is of clean faces. Among spectators only two values were checked, water's binding among O on Ru and CO's barrier to burning among O on Rh (with 0.44 of a layer, against the measured 0.5), and the mean absolute error was 0.18 eV (20% of the mean size) in rev-vdW-DF2, 0.33 (37%) in r²SCAN+rVV10, 0.18 (21%) in optB88-vdW and 0.27 (30%) in RPBE. These are too few for a pass.", "A lower arrangement may exist. A fragment that is no step's reactant has seldom had such a start.", "Of 161 random states and tops on covered faces, a search twice as long from another seed found one lower by over 0.1 eV for 29 (18%), by 1.12 eV at most, and only a higher one for 25. It found one for 1 of the 2 that had none.", "In 14 random cases with no spin in the narrower cells, VASP's r²SCAN+rVV10 gave the saddles' heights over their two ends within 0.008 eV of this program's on average (1.0% of their mean size), and 0.04 eV at worst."], "outcome": "The top is a saddle that was converged on DFT's forces, with a negative curvature along its mode. DFT relaxations from its two sides gave the structures before and after it. Those could stop at 0.05 eV/Å, so either may be a shelf and no true minimum.", "top_above_the_reactants_eV": {"covered": {"rev-vdW-DF2": 2.42, "r²SCAN+rVV10": 2.49, "optB88-vdW": 2.53, "RPBE": 2.95, "range": "0.53 eV, 20% of their mean size (0.11 eV without RPBE)"}, "clean": {"rev-vdW-DF2": 1.22, "r²SCAN+rVV10": 1.22, "optB88-vdW": 1.21, "RPBE": 1.51}}, "top_above_the_free_molecule_eV": {"covered": {"rev-vdW-DF2": 1.38, "r²SCAN+rVV10": 0.82, "optB88-vdW": 1.18, "RPBE": 6.04, "range": "5.22 eV, 222% of their mean size (0.56 eV without RPBE)", "signs": "agree"}, "clean": {"rev-vdW-DF2": -2.01, "r²SCAN+rVV10": -2.77, "optB88-vdW": -2.12, "RPBE": 1.17}}, "rise_of_the_top_from_the_clean_face_eV": {"rev-vdW-DF2": 3.39, "r²SCAN+rVV10": 3.59, "optB88-vdW": 3.3, "RPBE": 4.87, "range": "1.57 eV, 41% of their mean size (0.29 eV without RPBE)", "signs": "agree"}, "rates": {"about": "By transition-state theory, at kT/h over the highest in free energy of the top and the two sides, with no tunnelling, diffusion or count of equivalent paths. Where two fragments meet, a constant is per site, and is to be multiplied by both coverages. The adsorbate's atoms vibrate harmonically on a rigid slab, with imaginary modes and those under 50 cm⁻¹ raised to that, which understates the entropy of what is loosely bound. They leave out the layer's own vibrations and the entropy of its arrangements. The products apart have no energy here, so no rise to them is counted.", "°C": [200, 300, 400], "forward": {"rev-vdW-DF2_zero_point_change_to_the_top_eV": -0.1, "rev-vdW-DF2_prefactor_over_the_top_at_300_°C_per_s": "3.6e+12", "log10_rate_constant_per_s": {"rev-vdW-DF2": [-12.2, -7.9, -4.8], "r²SCAN+rVV10": [-13.0, -8.5, -5.3], "optB88-vdW": [-13.4, -8.8, -5.6], "RPBE": [-17.9, -12.5, -8.7], "range": [5.7, 4.6, 3.9], "range_without_RPBE": [1.2, 0.9, 0.8]}}, "from_the_gas": {"about": "Of an ideal gas that is trapped at every collision, and then either leaves or takes this step, on 15 sites a nm². It assumes a free way to where the path begins, which may be a ready hole in the layer, so the real chance may be orders of magnitude lower.", "collisions_per_site_and_s_at_10_Pa": [3600.0, 3300.0, 3100.0], "log10_chance_per_collision_if_the_way_in_is_free": {"rev-vdW-DF2": [-23.7, -21.2, -19.4], "r²SCAN+rVV10": [-17.7, -16.2, -15.2], "optB88-vdW": [-21.6, -19.5, -17.9], "RPBE": [-73.4, -62.2, -54.3], "range": [55.7, 46.0, 39.1], "range_without_RPBE": [6.0, 5.0, 4.2]}}}, "in_rev-vdW-DF2": {"apart": {"Ir(acac)3*": "C to 1 Ir (×3); O to 1 Ir"}, "along_the_path": {"before": {"eV_against_the_top_on_the_structures_mesh": -0.04, "parting_Ir1–O35_Å": 2.14, "bonded": "C to 1 Ir (×5); O to 1 Ir (×2)"}, "top": {"eV_against_the_top_on_the_structures_mesh": 0.0, "parting_Ir1–O35_Å": 2.42, "bonded": "C to 1 Ir (×5); O to 1 Ir (×2)"}, "after": {"eV_against_the_top_on_the_structures_mesh": -0.19, "parting_Ir1–O35_Å": 3.19, "bonded": "C to 1 Ir (×5); O to 1 Ir (×3)"}}, "at_the_top": {"bonds_to_the_slab_Å": {"C22–Ir(s)": [2.21], "C24–Ir(s)": [2.16], "O29–Ir(s)": [2.3], "C34–Ir(s)": [2.29], "C36–Ir(s)": [2.15], "C38–Ir(s)": [2.21], "O43–Ir(s)": [2.0]}, "own_bonds_Å": {"C2–C6": 1.5, "Ir1–O7": 1.99, "C6–O7": 1.29, "C6–C8": 1.41, "C8–C10": 1.4, "C10–C11": 1.5, "Ir1–O15": 1.98, "C10–O15": 1.29, "C16–C20": 1.5, "Ir1–O21": 2.01, "C20–O21": 1.27, "C20–C22": 1.44, "C22–C24": 1.45, "C24–C25": 1.5, "Ir1–O29": 2.04, "C24–O29": 1.39, "C30–C34": 1.5, "C34–O35": 1.3, "C34–C36": 1.45, "C36–C38": 1.5, "C38–C39": 1.52, "C38–O43": 1.37}, "bader_charge_e": -0.75, "bader_charges_e": {"Ir1": 1.18, "C2": 0.02, "C6": 0.72, "O7": -1.05, "C8": -0.05, "C10": 0.7, "C11": 0.03, "O15": -1.06, "C16": 0.02, "C20": 0.79, "O21": -1.05, "C22": -0.12, "C24": 0.45, "C25": 0.03, "O29": -0.96, "C30": 0.01, "C34": 0.66, "O35": -1.0, "C36": -0.11, "C38": 0.5, "C39": 0.02, "O43": -0.95}, "work_function_eV": {"the_layer_alone": 4.73, "with_it": 4.07}, "moment_of_the_cell_μB": 0.43, "wavenumbers_cm-1": "139i 28 35 42 53 72 78 92 100 107 129 133 136 147 153 159 161 175 183 194 201 211 219 227 239 247 252 258 267 281 284 295 321 328 367 377 399 401 429 434 450 451 464 496 522 542 559 602 605 619 626 640 661 677 769 791 826 835 869 902 923 928 939 945 972 976 983 990 992 994 1002 1008 1010 1015 1017 1088 1102 1157 1181 1190 1195 1222 1267 1311 1329 1332 1338 1339 1345 1353 1370 1379 1386 1395 1408 1408 1414 1416 1417 1420 1422 1426 1427 1433 1441 1469 1502 1516 2897 2909 2921 2930 2941 2946 2960 2991 3000 3001 3005 3018 3021 3030 3035 3040 3046 3047 3049 3082 3106", "to_the_nearest_spectators_Å": ["O43–H(l) 2.07", "H41–H(l) 2.11", "H31–H(l) 2.17"], "structure_Å": "Ir1 0.00 0.00 3.65; C2 3.14 2.67 4.82; H3 3.38 3.17 5.76; H4 3.96 1.99 4.54; H5 3.06 3.43 4.02; C6 1.85 1.90 4.90; O7 1.60 1.16 3.88; C8 1.02 2.04 6.03; H9 1.36 2.72 6.81; C10 -0.17 1.34 6.26; C11 -0.95 1.53 7.53; H12 -0.52 2.32 8.16; H13 -0.95 0.59 8.11; H14 -1.99 1.77 7.30; O15 -0.70 0.49 5.44; C16 -2.06 -3.74 3.76; H17 -3.07 -3.37 3.98; H18 -1.61 -4.08 4.71; H19 -2.12 -4.59 3.07; C20 -1.21 -2.63 3.20; O21 -1.34 -1.49 3.75; C22 -0.18 -2.96 2.24; H23 0.18 -3.98 2.40; C24 0.82 -2.03 1.75; C25 2.27 -2.33 2.02; H26 2.92 -1.72 1.38; H27 2.48 -2.07 3.07; H28 2.49 -3.39 1.85; O29 0.54 -0.66 1.80; C30 -1.26 3.70 3.32; H31 -2.15 4.34 3.35; H32 -1.16 3.20 4.31; H33 -0.35 4.30 3.16; C34 -1.37 2.60 2.30; O35 -0.33 1.84 2.11; C36 -2.65 2.23 1.73; H37 -3.47 2.92 1.94; C38 -3.08 0.82 1.48; C39 -4.32 0.44 2.26; H40 -4.84 -0.42 1.83; H41 -5.01 1.29 2.26; H42 -4.03 0.21 3.30; O43 -2.04 -0.06 1.66; Ir(s) -0.23 -2.83 0.04; Ir(s) -0.86 -0.16 0.05; Ir(s) -1.43 2.69 0.02; Ir(s) -3.30 0.79 -0.72; H(l) -2.97 -1.89 1.85; H(l) -7.06 0.80 2.44; H(l) -1.80 5.75 1.75"}}, "notes": ["On the clean face, the reactants are still whole on both sides of the saddle, so it only changes how they're bound.", "In RPBE the reactant lies above the free molecule at this structure, so barriers and rates from that state mean little there."], "run_times": ["a search for a fragment's layers with the learned potential PET-MAD (240 atoms): 7,688 s on 16 vCPUs (Intel Xeon).", "anneals by molecular dynamics, and relaxations with a learned potential, and not DFT (160 atoms): 109 s on one shared H100.", "relaxations with a learned potential, and not DFT (160 atoms): 1 s on one shared H100.", "rev-vdW-DF2 relaxation of a slab in our DFT code, 4 runs (160 atoms): 364 to 693 s each on 16 vCPUs (AMD EPYC, Intel Xeon).", "rev-vdW-DF2 single point on a slab in our DFT code, with a search for lower electronic states, 4 runs (160 to 203 atoms): 131 to 1,654 s each on 16 vCPUs (AMD EPYC, Intel Xeon).", "a search for a fragment's poses with the learned potential PET-MAD (163 atoms): 3,095 s on 16 vCPUs (AMD EPYC).", "a search for a step's saddles with the learned potential PET-MAD, 2 runs (163 to 203 atoms): 7,291 to 8,364 s each on 16 vCPUs (Intel Xeon).", "a search for a fragment's poses among spectators with the learned potential PET-MAD (203 atoms): 2,583 s on 16 vCPUs (Intel Xeon).", "rev-vdW-DF2 search for a saddle and its ends in our DFT code, with the learned potential PET-MAD choosing the steps (203 atoms): 7,674 s on 16 vCPUs (Intel Xeon).", "r²SCAN+rVV10 single point on a slab in our DFT code, with a search for lower electronic states, 2 runs (160 to 203 atoms): 873 to 2,069 s each on 16 vCPUs (Intel Xeon).", "optB88-vdW single point on a slab in our DFT code, with a search for lower electronic states, 2 runs (160 to 203 atoms): 357 to 973 s each on 16 vCPUs (Intel Xeon).", "RPBE single point on a slab in our DFT code, with a search for lower electronic states, 2 runs (160 to 203 atoms): 86 to 559 s each on 16 vCPUs (AMD EPYC, Intel Xeon).", "rev-vdW-DF2 force constants of an adsorbate by finite differences in our DFT code, 8 runs (203 atoms): 2,395 to 7,259 s each on 16 vCPUs (Intel Xeon)."]}